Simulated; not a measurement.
{"formula": "Y3Ir2PdAl3", "space_group": "P-62m", "property": "relaxed structure and formation energy", "method": {"name": "r²SCAN", "program": "dft", "known_error": "On alloys and other crystals with few anions or none in our tests, it missed measured formation enthalpies by 0.05 eV per atom and volumes by 1.5% on average. Its competing phases and elements may have used any of our builds. Put on one zero, their energies agreed within 0.13 meV per atom in nine of ten, but about one magnetic run in fifty ended in another state."}, "notes": ["A learned potential took the relaxation's first steps, and DFT finished it. No distortion of lower symmetry was looked for, except any that an order of spins or orbitals brings, so the crystal may be unstable against one.", "The values with spin–orbit coupling rest on a further run, with no atom moved. All the others leave it out.", "The hull is built from a list of measured and predicted phases of these elements, in the same method. Most of those were relaxed by a learned potential and then loosely by DFT, which in a few left the potential's cell as it was.", "In our tests the cohesive energies of 22 transition metals missed by 0.4 eV per atom on average, and a compound carries its elements' errors in proportion.", "The states at the Fermi level are averaged over about 0.1 eV.", "Our list of phases has no other structure of this formula, so none was compared."], "values": {"formation_energy_eV_per_atom": -0.933, "energy_above_hull_meV_per_atom": 48, "cohesive_energy_eV_per_atom": 5.54, "band_gap_eV": 0.0, "states_at_fermi_level_per_eV_per_atom": 0.52, "unenhanced_sommerfeld_coefficient_mJ_per_K2_per_mol_of_atoms": 1.24, "density_g_per_cm3": 8.03, "volume_Å3_per_atom": 19.26, "magnetic_order": "none", "formation_energy_with_spin_orbit_eV_per_atom": -0.924, "band_gap_with_spin_orbit_eV": 0.0, "states_at_fermi_level_with_spin_orbit_per_eV_per_atom": 0.55, "dimensions_of_bonding": 3, "is_polar": false, "nearest_neighbours_Å": {"Pd–Al": 2.65, "Ir–Al": 2.72, "Y–Ir": 2.92}, "neighbours": {"Y": "4 Ir at 2.92 Å, 1 Pd at 2.94 Å, 6 Al (2 at 3.11 and 4 at 3.26 Å) and 4 Y at 3.67 Å", "Ir": "3 Al at 2.72 Å and 6 Y at 2.92 Å", "Pd": "6 Al at 2.65 Å and 3 Y at 2.94 Å", "Al": "2 Pd at 2.65 Å, 2 Ir at 2.72 Å, 2 Al at 3.00 Å and 6 Y (2 at 3.11 and 4 at 3.26 Å)"}, "lowest_mixture_of_other_formulas": [{"formula": "YIrAl", "space_group": "Pnma", "share_of_atoms": 0.667, "formation_energy_eV_per_atom": -1.014, "structure_is_by_analogy": true}, {"formula": "YPdAl", "space_group": "Pnma", "share_of_atoms": 0.333, "formation_energy_eV_per_atom": -0.916, "structure_is_from": "the Materials Project"}], "energy_above_that_mixture_meV_per_atom": 48}, "structure": {"cell": {"a": 7.062, "c": 4.013}, "sites": [["Y", "3f", 0.4169, 0, 0], ["Ir", "2d", "1/3", "2/3", 0.5], ["Pd", "1a", 0, 0, 0], ["Al", "3g", 0.7543, 0, 0.5]], "relaxed_in": "r²SCAN", "before_relaxation": {"source": "a calculated one from the Open Quantum Materials Database", "space_group": "P-62m", "cell": {"a": 7.106, "c": 4.018}, "sites": [["Y", "3f", 0.4166, 0, 0], ["Ir", "2d", "1/3", "2/3", 0.5], ["Pd", "1a", 0, 0, 0], ["Al", "3g", 0.7528, 0, 0.5]]}}, "notes_on_the_results": {"notes": ["The formation energy is relative to hcp Y (ferromagnetic in r²SCAN, unlike the real metal; the moments lower that metal by about 40 meV per Y atom), fcc Ir, fcc Pd (ferromagnetic in r²SCAN, unlike the real metal; the moments lower that metal by about 10 meV per Pd atom) and fcc Al.", "No lower state came from starting with parallel spins."]}, "run_times": {"relaxation_and_ground_state": ["The learned potential PET-MAD, first guess at the structure, which DFT may not use (9 atoms): 10 s on 4 vCPUs (AMD EPYC).", "r²SCAN single point, 5 runs (9 atoms): from 9 s (225 k-points, light settings) to 17 s (588 k-points) on 4 vCPUs (AMD EPYC), summing to 70 s.", "r²SCAN relaxation (9 atoms, 324 k-points, 6 steps): 25 s on 4 vCPUs (AMD EPYC).", "r²SCAN relaxation (9 atoms, 588 k-points, 8 steps): 19 s on 16 vCPUs (AMD EPYC).", "r²SCAN single point with band energies (9 atoms, 360 k-points, bands at 134 k-points): 9 s on 16 vCPUs (AMD EPYC).", "r²SCAN single point with density of states (9 atoms, 112 k-points, 896-point k-mesh for the density of states): 19 s on 4 vCPUs (AMD EPYC).", "r²SCAN+SOC single point with density of states (9 atoms, 112 k-points, 896-point k-mesh for the density of states): 16 s on 16 vCPUs (AMD EPYC).", "Together these used 20 vCPU-minutes."]}}